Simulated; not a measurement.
{"formula": "SrPdIn", "space_group": "Pnma", "property": "surface energy and work function", "of": {"face": "(1 0 1)", "termination": "SrPd, with Sr at 0.35 Å beneath it as cut"}, "method": {"name": "r²SCAN on a slab", "program": "dft", "known_error": "In our r²SCAN tests, work functions were 0.2 eV too low on average and up to 0.7 (37 faces of 16 crystals), and five elements' mean surface energies within 21% of measurement; compounds' are untested."}, "notes": ["The surface stress is rough: in our test on one face of a metal, it went from 0.8 to 1.9 N/m with the mesh and the thickness.", "The cut breaks 11.5 Sr–In (3.50 to 3.63 Å), 11.5 Sr–Pd (3.20 to 3.33 Å), 7.7 Sr–Sr (3.86 Å) and 3.8 Pd–In (2.90 Å) bonds per nm², for the two new faces together.", "The slab is bare and stoichiometric. A learned potential (PET-OMat) chose its cut and starting positions, from which r²SCAN relaxed it. A reconstruction may have been missed, and no other thickness was tried."], "structure": {"cell": {"a": 7.65, "b": 4.538, "c": 8.61}, "sites": [["Sr", "4c", 0.0334, 0.25, 0.179], ["Pd", "4c", 0.2782, 0.25, 0.877], ["In", "4c", 0.144, 0.25, 0.5626]], "relaxed_in": "r²SCAN", "starting_structure": "a calculated one from the Materials Project", "slab": {"atoms": 24, "thickness_A": 11.4, "surface_cell": {"a": 4.54, "b": 11.52, "gamma": 90.0}}}, "values": {"surface_energy_J_per_m2": 0.65, "work_function_eV": 2.71, "tensile_surface_stress_averaged_over_directions_N_per_m": 0.9, "outer_atoms_move_out_from_slab_middle_A": {"Pd": -0.31, "Sr": 0.04}}, "ground_state": {"method": "r²SCAN", "program": "dft", "energy_above_hull_meV_per_atom": 0, "magnetic_order": "none"}, "run_times": {"this_property": ["The learned potential PET-OMat, first guess at the structure, which DFT may not use (12 atoms): 10 s on 4 vCPUs (AMD EPYC).", "The learned potential PET-OMat, screening and relaxations of candidate slabs, 3 runs (at most 112 atoms): from 51 s (1 face) to 3.9 min (13 faces) on 16 vCPUs (AMD EPYC), summing to 5.8 min.", "r²SCAN relaxation in a fixed cell, 4 runs (24 atoms, cell with vacuum): from 35 s (40 k-points, 5 steps) to 44 s (40 k-points, 4 steps) on 16 vCPUs (AMD EPYC), summing to 2.7 min.", "r²SCAN single point, 7 runs: from 20 s (12 atoms, 756 k-points) to 57 s (24 atoms, 96 k-points, cell with vacuum) on 16 vCPUs (AMD EPYC), summing to 4.0 min.", "Together these used 3.3 vCPU-hours.", "These runs were for 4 cuts of its faces together."]}}